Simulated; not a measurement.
{"material": "amorphous Hf₀.₉Si₀.₁O₂ on Si", "family": "amorphous insulators on silicon, germanium and other cubic channels", "design": {"channel": "Si", "host": "Hf", "guest": "Si", "share": 0.1, "nitrogen": 0}, "what": "one periodic stack of amorphous Hf₀.₉Si₀.₁O₂ and Si(001), with two interfaces", "formula": "Hf34O92Si92", "method": "A stack is periodic, with two abrupt interfaces on Si(001), and has no native oxide, interlayer, hydrogen or fixed charge. The insulator has just enough extra anions to take the electrons of the faces' cut bonds. The insulator was melted and quenched between the faces by the learned potential PET-MAD, with every mass set to 25 u, under restraints that keep the channel whole, its back bonds free of anions, the anions apart and the film unpolarised. Then r²SCAN relaxed it for up to about eight steps at one k-point, with the channel's inner planes held, and lined up the two sides by the potentials at their atoms. The insulator's edges are medians over 6 cells of the glass alone, which PET-MAD quenched and r²SCAN relaxed. They are from PBE0 with 1/ε∞ of exact exchange, in one snapshot of PET-MAD's zero-point and 300 K vibrations. The channel's edges are HSE06's at r²SCAN's lattice, with the valence edge raised as spin–orbit coupling raises r²SCAN's. The code is our DFT code, but for the channel's lattice and spin–orbit shift and the glass's ε∞, which are VASP's.", "check_against_measurements": {"summary": "This method failed its check, against internal photoemission from one group on 12 channels and photoemission from seven groups on silicon. Between channels, a change in the insulator's conduction edge over the channel's valence edge was 0.68 eV off (root mean square), where 0.5 was allowed and predicting no change gives 0.70. A change of insulator was 0.69 eV off for electrons, against 0.64, and 0.87 for holes, against 0.92. Without silica, both were about twice as far off as predicting no change. Against internal photoemission, the conduction edges of insulators other than silica lay 0.5 eV too low on silicon, on average, and 0.5 eV too high on germanium. Barriers for holes were 0.7 eV too high on average, and Al₂O₃'s and HfO₂'s on silicon 0.9 to 2.3 eV too high. Nine of the alloy channels weren't compared, SiGe among them. The channel's gap, which the barrier for electrons subtracts, is unchecked, as are the density, the permittivity and the bonds.", "properties": {}}, "caveats": ["The potential feels no long-range field, and it sets where the ions near the interface end up, and so the interface's dipole. Melting eight pairs again in r²SCAN moved their mean barriers by up to 0.7 eV, and the standard errors leave that out.", "A stack has a gap if r²SCAN gives it over 0.3 eV at its one k-point. The others are averaged in, and the mean is unsound if they are the majority.", "By our own rule, a cell is partly crystallised if its cations' strongest Bragg peak is over half a perfect crystal's. Glassy ones have 0.15 to 0.4 of it, and some lie between.", "The hybrid's gaps of these glasses can miss those of real films by about 2 eV either way. Silica's is 9.9 eV against a measured 8.9 (Afanas'ev and Stesmans, 2000)."], "against_photoemission": "In this design's mean, the insulator's conduction edge over the channel's valence edge is within 0.1 eV of one group's measured value, and the barrier for holes is 0.54 eV above one group's measured value.", "this_stack": {"electron_barrier_ev": 1.889, "hole_barrier_ev": 3.473, "r2scan_gap_at_one_k_point_ev": 1.287}, "mean_of_all_stacks": {"electron_barrier_ev": 1.473, "hole_barrier_ev": 3.889, "percent_with_a_gap": 100.0}, "partly_crystallised": false, "strongest_bragg_peak_of_the_cations": 0.236, "mean_atom_of_the_channel_faces": {"bonds_to_insulator_anions": 2.0, "bonds_to_insulator_cations": 0.0, "bonds_along_the_face": 0.0, "share_with_under_four_bonds": 0.0}, "largest_force_left_ev_angstrom": 0.086, "quench_ps": 13.8, "structure_from_learned_potential": {"lattice_angstrom": [[10.88, 0.0, 0.0], [0.0, 10.88, 0.0], [0.0, 0.0, 31.781]], "sites_fractional": [["Si", 0.0068, 0.0235, 0.4347], ["Si", 0.2282, 0.2179, 0.4273], ["Si", 0.0208, 0.5231, 0.4193], ["Si", 0.2267, 0.7403, 0.4223], ["Si", 0.5363, 0.0308, 0.4316], ["Si", 0.719, 0.262, 0.4325], ["Si", 0.5105, 0.519, 0.4301], ["Si", 0.7391, 0.7147, 0.4272], ["Si", 0.1311, 0.3699, 0.3848], ["Si", 0.3781, 0.1164, 0.3869], ["Si", 0.109, 0.8824, 0.3859], ["Si", 0.3767, 0.6303, 0.3853], ["Si", 0.6101, 0.3783, 0.3839], ["Si", 0.869, 0.1395, 0.3918], ["Si", 0.635, 0.8773, 0.39], ["Si", 0.8724, 0.6221, 0.3788], ["Si", 0.9967, 0.2501, 0.3437], ["Si", 0.2484, 0.9964, 0.3434], ["Si", 0.9985, 0.7532, 0.3407], ["Si", 0.2543, 0.5, 0.3427], ["Si", 0.4932, 0.2465, 0.3422], ["Si", 0.7559, 0.0038, 0.3454], ["Si", 0.5049, 0.7567, 0.3441], ["Si", 0.7441, 0.4933, 0.3407], ["Si", 0.125, 0.125, 0.2995], ["Si", 0.375, 0.375, 0.2995], ["Si", 0.125, 0.625, 0.2995], ["Si", 0.375, 0.875, 0.2995], ["Si", 0.625, 0.125, 0.2995], ["Si", 0.875, 0.375, 0.2995], ["Si", 0.625, 0.625, 0.2995], ["Si", 0.875, 0.875, 0.2995], ["Si", 0.0, 0.0, 0.2567], ["Si", 0.25, 0.25, 0.2567], ["Si", 0.0, 0.5, 0.2567], ["Si", 0.25, 0.75, 0.2567], ["Si", 0.5, 0.0, 0.2567], ["Si", 0.75, 0.25, 0.2567], ["Si", 0.5, 0.5, 0.2567], ["Si", 0.75, 0.75, 0.2567], ["Si", 0.125, 0.375, 0.214], ["Si", 0.375, 0.125, 0.214], ["Si", 0.125, 0.875, 0.214], ["Si", 0.375, 0.625, 0.214], ["Si", 0.625, 0.375, 0.214], ["Si", 0.875, 0.125, 0.214], ["Si", 0.625, 0.875, 0.214], ["Si", 0.875, 0.625, 0.214], ["Si", 0.0, 0.25, 0.1712], ["Si", 0.25, 0.0, 0.1712], ["Si", 0.0, 0.75, 0.1712], ["Si", 0.25, 0.5, 0.1712], ["Si", 0.5, 0.25, 0.1712], ["Si", 0.75, 0.0, 0.1712], ["Si", 0.5, 0.75, 0.1712], ["Si", 0.75, 0.5, 0.1712], ["Si", 0.125, 0.125, 0.1284], ["Si", 0.375, 0.375, 0.1284], ["Si", 0.125, 0.625, 0.1284], ["Si", 0.375, 0.875, 0.1284], ["Si", 0.625, 0.125, 0.1284], ["Si", 0.875, 0.375, 0.1284], ["Si", 0.625, 0.625, 0.1284], ["Si", 0.875, 0.875, 0.1284], ["Si", 0.9967, 0.0046, 0.0842], ["Si", 0.2451, 0.2499, 0.0853], ["Si", 0.0035, 0.4985, 0.0847], ["Si", 0.2485, 0.7487, 0.0833], ["Si", 0.5045, 0.9961, 0.0862], ["Si", 0.7456, 0.2509, 0.0849], ["Si", 0.4976, 0.5052, 0.0832], ["Si", 0.7503, 0.7461, 0.0853], ["Si", 0.1154, 0.366, 0.0393], ["Si", 0.377, 0.1227, 0.0466], ["Si", 0.1223, 0.8784, 0.0418], ["Si", 0.3707, 0.6254, 0.0366], ["Si", 0.6262, 0.38, 0.0411], ["Si", 0.8606, 0.1214, 0.0404], ["Si", 0.6203, 0.8638, 0.0421], ["Si", 0.8816, 0.6267, 0.0427], ["Si", 0.9579, 0.2666, 0.9968], ["Si", 0.272, 0.9853, 0.003], ["Si", 0.9794, 0.7744, 0.9983], ["Si", 0.2648, 0.467, 0.9984], ["Si", 0.4784, 0.2645, 0.0037], ["Si", 0.7573, 0.967, 0.9982], ["Si", 0.4776, 0.7749, 0.9929], ["Si", 0.7716, 0.4913, 0.9996], ["O", 0.527, 0.8341, 0.7669], ["Hf", 0.3747, 0.8795, 0.51], ["Hf", 0.3586, 0.3655, 0.515], ["O", 0.45, 0.472, 0.4737], ["Hf", 0.0759, 0.6082, 0.5061], ["Hf", 0.6927, 0.5022, 0.8152], ["O", 0.3006, 0.0041, 0.5438], ["O", 0.0221, 0.4155, 0.6196], ["O", 0.5822, 0.1727, 0.7272], ["Hf", 0.9128, 0.1865, 0.8948], ["Si", 0.3074, 0.4832, 0.9067], ["O", 0.1962, 0.4835, 0.5228], ["O", 0.8689, 0.8717, 0.985], ["O", 0.1229, 0.1183, 0.4405], ["O", 0.7348, 0.6688, 0.788], ["O", 0.178, 0.3063, 0.7198], ["O", 0.0764, 0.6219, 0.8571], ["O", 0.6365, 0.6029, 0.4435], ["O", 0.5306, 0.7497, 0.9448], ["Hf", 0.6856, 0.6798, 0.9117], ["Hf", 0.1399, 0.7495, 0.6295], ["O", 0.1369, 0.5319, 0.7852], ["Hf", 0.6518, 0.6073, 0.6672], ["Hf", 0.216, 0.0982, 0.5894], ["O", 0.3724, 0.8822, 0.986], ["O", 0.2397, 0.9242, 0.6294], ["O", 0.5305, 0.5212, 0.7819], ["O", 0.6819, 0.9945, 0.9549], ["O", 0.0527, 0.0288, 0.5719], ["O", 0.9803, 0.7624, 0.6001], ["Si", 0.2468, 0.2732, 0.676], ["O", 0.7941, 0.5724, 0.7063], ["O", 0.2611, 0.1442, 0.8594], ["O", 0.8429, 0.7525, 0.892], ["Hf", 0.1586, 0.7139, 0.8023], ["O", 0.1146, 0.637, 0.6748], ["Hf", 0.4568, 0.3718, 0.6361], ["O", 0.0755, 0.0571, 0.7685], ["O", 0.747, 0.3605, 0.4702], ["O", 0.3379, 0.0645, 0.7653], ["Hf", 0.8142, 0.6714, 0.5838], ["O", 0.9578, 0.9763, 0.4799], ["O", 0.3433, 0.7315, 0.6441], ["O", 0.794, 0.8638, 0.5619], ["Hf", 0.1989, 0.188, 0.7698], ["O", 0.8308, 0.9077, 0.8012], ["O", 0.3707, 0.2978, 0.7882], ["Hf", 0.6621, 0.931, 0.6051], ["O", 0.2205, 0.0575, 0.9615], ["O", 0.2879, 0.2691, 0.4696], ["O", 0.5891, 0.396, 0.6858], ["O", 0.5342, 0.679, 0.705], ["O", 0.9808, 0.196, 0.9527], ["O", 0.3937, 0.2644, 0.6885], ["O", 0.4023, 0.1849, 0.6048], ["Si", 0.3781, 0.8801, 0.6462], ["Hf", 0.9093, 0.4441, 0.6668], ["O", 0.8647, 0.3808, 0.9842], ["Hf", 0.0525, 0.4343, 0.8375], ["O", 0.5224, 0.5458, 0.626], ["O", 0.6937, 0.7509, 0.6284], ["O", 0.7255, 0.5724, 0.9599], ["O", 0.2617, 0.4022, 0.6472], ["Hf", 0.3966, 0.7845, 0.8813], ["Hf", 0.489, 0.0105, 0.7436], ["O", 0.7285, 0.1493, 0.8912], ["O", 0.5211, 0.1849, 0.8614], ["O", 0.8662, 0.1507, 0.8281], ["Hf", 0.6692, 0.8372, 0.8084], ["O", 0.6052, 0.065, 0.5663], ["O", 0.3608, 0.6181, 0.8989], ["O", 0.8182, 0.7088, 0.4707], ["O", 0.5148, 0.1972, 0.9598], ["Hf", 0.9681, 0.9072, 0.5392], ["O", 0.8798, 0.4829, 0.8053], ["Hf", 0.365, 0.2847, 0.8522], ["O", 0.4304, 0.7339, 0.541], ["Hf", 0.2192, 0.0191, 0.9018], ["Hf", 0.9768, 0.0013, 0.8154], ["O", 0.3674, 0.4917, 0.726], ["Hf", 0.4922, 0.36, 0.7447], ["Hf", 0.4384, 0.6676, 0.7561], ["O", 0.2106, 0.2682, 0.5605], ["O", 0.9462, 0.3538, 0.8797], ["O", 0.4993, 0.2649, 0.5344], ["O", 0.2242, 0.4902, 0.9493], ["O", 0.3416, 0.7445, 0.8219], ["O", 0.6282, 0.1449, 0.4443], ["O", 0.613, 0.0244, 0.7983], ["O", 0.0012, 0.4775, 0.7208], ["O", 0.2157, 0.8369, 0.8981], ["O", 0.5875, 0.7934, 0.8636], ["Hf", 0.9021, 0.6022, 0.7567], ["O", 0.1245, 0.6303, 0.4394], ["O", 0.2818, 0.8007, 0.4643], ["Hf", 0.3975, 0.6379, 0.5907], ["O", 0.0683, 0.8494, 0.8352], ["O", 0.3756, 0.4511, 0.5774], ["O", 0.3745, 0.3665, 0.9931], ["O", 0.2593, 0.6985, 0.745], ["O", 0.1082, 0.2836, 0.8104], ["O", 0.0327, 0.0444, 0.8809], ["Si", 0.528, 0.186, 0.5762], ["Hf", 0.1734, 0.4276, 0.5881], ["O", 0.1844, 0.1698, 0.6488], ["O", 0.4936, 0.9648, 0.4745], ["O", 0.4244, 0.94, 0.6895], ["O", 0.2251, 0.4256, 0.8674], ["O", 0.4163, 0.3828, 0.903], ["O", 0.2062, 0.6236, 0.5891], ["O", 0.0159, 0.7355, 0.7615], ["O", 0.484, 0.8889, 0.6108], ["O", 0.0379, 0.7275, 0.9543], ["O", 0.6603, 0.543, 0.8726], ["O", 0.7975, 0.5353, 0.6264], ["Hf", 0.0261, 0.7591, 0.8925], ["O", 0.4162, 0.9736, 0.9001], ["Hf", 0.5636, 0.0834, 0.9175], ["Hf", 0.6808, 0.1703, 0.8265], ["Hf", 0.6759, 0.2112, 0.6729], ["O", 0.6472, 0.3263, 0.795], ["O", 0.6998, 0.0425, 0.6517], ["O", 0.8349, 0.2847, 0.6784], ["O", 0.6062, 0.2704, 0.6135], ["Hf", 0.1847, 0.5339, 0.7226], ["O", 0.9641, 0.4957, 0.466], ["Hf", 0.7822, 0.5341, 0.4946], ["O", 0.0877, 0.781, 0.5215], ["O", 0.6933, 0.5931, 0.543], ["O", 0.9248, 0.5725, 0.5391]]}, "structure_after_r2scan": {"lattice_angstrom": [[10.88, 0.0, 0.0], [0.0, 10.88, 0.0], [0.0, 0.0, 31.781]], "sites_fractional": [["Si", 0.0106, 0.0278, 0.4324], ["Si", 0.2313, 0.2197, 0.4272], ["Si", 0.0205, 0.5222, 0.4193], ["Si", 0.2278, 0.7402, 0.4234], ["Si", 0.5386, 0.0314, 0.431], ["Si", 0.72, 0.2613, 0.4324], ["Si", 0.5135, 0.52, 0.43], ["Si", 0.7423, 0.715, 0.4278], ["Si", 0.1326, 0.3707, 0.385], ["Si", 0.38, 0.1178, 0.387], ["Si", 0.1123, 0.8829, 0.3863], ["Si", 0.3781, 0.6321, 0.3861], ["Si", 0.6112, 0.3783, 0.3843], ["Si", 0.87, 0.1419, 0.3914], ["Si", 0.637, 0.878, 0.3903], ["Si", 0.873, 0.6227, 0.379], ["Si", 0.9983, 0.251, 0.3434], ["Si", 0.2501, 0.9976, 0.3432], ["Si", 0.0002, 0.7539, 0.3408], ["Si", 0.2554, 0.5013, 0.3428], ["Si", 0.4945, 0.2473, 0.342], ["Si", 0.7571, 0.0047, 0.3451], ["Si", 0.5061, 0.7573, 0.344], ["Si", 0.7444, 0.4937, 0.3407], ["Si", 0.125, 0.125, 0.2995], ["Si", 0.375, 0.375, 0.2995], ["Si", 0.125, 0.625, 0.2995], ["Si", 0.375, 0.875, 0.2995], ["Si", 0.625, 0.125, 0.2995], ["Si", 0.875, 0.375, 0.2995], ["Si", 0.625, 0.625, 0.2995], ["Si", 0.875, 0.875, 0.2995], ["Si", 0.0, 0.0, 0.2567], ["Si", 0.25, 0.25, 0.2567], ["Si", 0.0, 0.5, 0.2567], ["Si", 0.25, 0.75, 0.2567], ["Si", 0.5, 0.0, 0.2567], ["Si", 0.75, 0.25, 0.2567], ["Si", 0.5, 0.5, 0.2567], ["Si", 0.75, 0.75, 0.2567], ["Si", 0.125, 0.375, 0.214], ["Si", 0.375, 0.125, 0.214], ["Si", 0.125, 0.875, 0.214], ["Si", 0.375, 0.625, 0.214], ["Si", 0.625, 0.375, 0.214], ["Si", 0.875, 0.125, 0.214], ["Si", 0.625, 0.875, 0.214], ["Si", 0.875, 0.625, 0.214], ["Si", 0.0, 0.25, 0.1712], ["Si", 0.25, 0.0, 0.1712], ["Si", 0.0, 0.75, 0.1712], ["Si", 0.25, 0.5, 0.1712], ["Si", 0.5, 0.25, 0.1712], ["Si", 0.75, 0.0, 0.1712], ["Si", 0.5, 0.75, 0.1712], ["Si", 0.75, 0.5, 0.1712], ["Si", 0.125, 0.125, 0.1284], ["Si", 0.375, 0.375, 0.1284], ["Si", 0.125, 0.625, 0.1284], ["Si", 0.375, 0.875, 0.1284], ["Si", 0.625, 0.125, 0.1284], ["Si", 0.875, 0.375, 0.1284], ["Si", 0.625, 0.625, 0.1284], ["Si", 0.875, 0.875, 0.1284], ["Si", 0.9979, 0.0036, 0.0849], ["Si", 0.2463, 0.2499, 0.0855], ["Si", 0.0045, 0.498, 0.085], ["Si", 0.2503, 0.7477, 0.0838], ["Si", 0.5055, 0.9957, 0.0869], ["Si", 0.7465, 0.2506, 0.0854], ["Si", 0.4985, 0.5041, 0.0837], ["Si", 0.752, 0.7455, 0.0858], ["Si", 0.1183, 0.3671, 0.0393], ["Si", 0.3801, 0.1234, 0.0474], ["Si", 0.125, 0.8785, 0.0428], ["Si", 0.3735, 0.6254, 0.0369], ["Si", 0.6281, 0.3801, 0.0417], ["Si", 0.8633, 0.1216, 0.0416], ["Si", 0.6234, 0.8653, 0.0431], ["Si", 0.8838, 0.6273, 0.0431], ["Si", 0.9606, 0.2668, 0.9988], ["Si", 0.2762, 0.985, 0.005], ["Si", 0.9834, 0.7751, 0.9995], ["Si", 0.2695, 0.4671, 0.9989], ["Si", 0.4821, 0.2641, 0.0048], ["Si", 0.7613, 0.9679, 0.9998], ["Si", 0.4825, 0.7759, 0.9948], ["Si", 0.7743, 0.4908, 0.0011], ["O", 0.5373, 0.8311, 0.7691], ["Hf", 0.3804, 0.8766, 0.51], ["Hf", 0.3644, 0.3657, 0.5146], ["O", 0.4554, 0.4735, 0.4744], ["Hf", 0.079, 0.6079, 0.5057], ["Hf", 0.7054, 0.5032, 0.8155], ["O", 0.3053, 0.9977, 0.5448], ["O", 0.0304, 0.4145, 0.6209], ["O", 0.59, 0.169, 0.7278], ["Hf", 0.922, 0.1875, 0.8963], ["Si", 0.3192, 0.4852, 0.9076], ["O", 0.2008, 0.4845, 0.5233], ["O", 0.8726, 0.8724, 0.9865], ["O", 0.1262, 0.1207, 0.4417], ["O", 0.7498, 0.6692, 0.7894], ["O", 0.1887, 0.3044, 0.7201], ["O", 0.0836, 0.6229, 0.8577], ["O", 0.64, 0.6029, 0.4441], ["O", 0.539, 0.7518, 0.947], ["Hf", 0.692, 0.6795, 0.913], ["Hf", 0.1503, 0.7503, 0.6297], ["O", 0.1319, 0.5348, 0.7839], ["Hf", 0.6607, 0.6051, 0.6679], ["Hf", 0.2212, 0.0964, 0.5893], ["O", 0.3765, 0.8826, 0.9875], ["O", 0.2485, 0.9247, 0.6306], ["O", 0.5431, 0.5219, 0.7823], ["O", 0.6875, 0.9967, 0.9562], ["O", 0.0572, 0.027, 0.5716], ["O", 0.9844, 0.7456, 0.607], ["Si", 0.2548, 0.2709, 0.6757], ["O", 0.8018, 0.566, 0.7079], ["O", 0.2719, 0.1507, 0.8642], ["O", 0.8503, 0.7513, 0.8939], ["Hf", 0.1641, 0.7156, 0.8026], ["O", 0.1375, 0.6422, 0.6764], ["Hf", 0.4649, 0.3688, 0.6358], ["O", 0.0866, 0.0593, 0.7706], ["O", 0.7495, 0.3581, 0.4707], ["O", 0.3499, 0.0615, 0.7694], ["Hf", 0.8235, 0.6672, 0.5845], ["O", 0.9587, 0.9809, 0.4777], ["O", 0.3586, 0.7328, 0.6436], ["O", 0.8061, 0.8601, 0.5629], ["Hf", 0.2121, 0.1878, 0.7698], ["O", 0.8409, 0.9106, 0.8078], ["O", 0.3833, 0.2967, 0.7881], ["Hf", 0.6726, 0.9297, 0.6053], ["O", 0.2237, 0.0573, 0.9634], ["O", 0.2919, 0.2693, 0.4701], ["O", 0.5974, 0.3922, 0.6861], ["O", 0.5454, 0.6796, 0.706], ["O", 0.984, 0.1955, 0.9546], ["O", 0.402, 0.2615, 0.6877], ["O", 0.4081, 0.1771, 0.6041], ["Si", 0.3872, 0.882, 0.6477], ["Hf", 0.9129, 0.4381, 0.6666], ["O", 0.8674, 0.3804, 0.9857], ["Hf", 0.0641, 0.435, 0.8383], ["O", 0.5273, 0.5437, 0.6283], ["O", 0.6996, 0.7481, 0.6289], ["O", 0.7294, 0.5704, 0.9606], ["O", 0.269, 0.4006, 0.6475], ["Hf", 0.404, 0.7858, 0.8825], ["Hf", 0.4985, 0.0075, 0.7459], ["O", 0.7379, 0.15, 0.892], ["O", 0.5313, 0.1878, 0.8617], ["O", 0.8777, 0.1561, 0.8291], ["Hf", 0.6808, 0.8349, 0.8104], ["O", 0.6161, 0.0626, 0.566], ["O", 0.3778, 0.6186, 0.901], ["O", 0.8209, 0.7086, 0.4717], ["O", 0.5211, 0.198, 0.9607], ["Hf", 0.9688, 0.9144, 0.5358], ["O", 0.8914, 0.4781, 0.8059], ["Hf", 0.3752, 0.2875, 0.8527], ["O", 0.4441, 0.7395, 0.5438], ["Hf", 0.2304, 0.0196, 0.9042], ["Hf", 0.9882, 0.0057, 0.8179], ["O", 0.3792, 0.4901, 0.7272], ["Hf", 0.5059, 0.3592, 0.7458], ["Hf", 0.4486, 0.666, 0.7566], ["O", 0.215, 0.2674, 0.5616], ["O", 0.9635, 0.3537, 0.8813], ["O", 0.5033, 0.2628, 0.5348], ["O", 0.2322, 0.4919, 0.9494], ["O", 0.3467, 0.7438, 0.8238], ["O", 0.6295, 0.1447, 0.4455], ["O", 0.626, 0.0231, 0.7991], ["O", 0.0138, 0.4775, 0.7177], ["O", 0.2244, 0.837, 0.8997], ["O", 0.5955, 0.7938, 0.8647], ["Hf", 0.9181, 0.5959, 0.7569], ["O", 0.124, 0.63, 0.4391], ["O", 0.2786, 0.7898, 0.4682], ["Hf", 0.4072, 0.6356, 0.5911], ["O", 0.0802, 0.8521, 0.8365], ["O", 0.383, 0.4488, 0.578], ["O", 0.3769, 0.3642, 0.9935], ["O", 0.2686, 0.6945, 0.747], ["O", 0.1307, 0.2867, 0.8116], ["O", 0.042, 0.0464, 0.8825], ["Si", 0.5338, 0.1807, 0.5756], ["Hf", 0.1798, 0.4279, 0.5881], ["O", 0.1899, 0.1675, 0.6491], ["O", 0.4937, 0.9639, 0.4738], ["O", 0.4275, 0.9362, 0.6928], ["O", 0.2392, 0.4342, 0.8668], ["O", 0.4254, 0.382, 0.9043], ["O", 0.2172, 0.6238, 0.5898], ["O", 0.019, 0.7392, 0.7628], ["O", 0.4954, 0.902, 0.6142], ["O", 0.0435, 0.7307, 0.9552], ["O", 0.6727, 0.5431, 0.8726], ["O", 0.8013, 0.5303, 0.6271], ["Hf", 0.0339, 0.7602, 0.8934], ["O", 0.4244, 0.9753, 0.9014], ["Hf", 0.5723, 0.0864, 0.9183], ["Hf", 0.6914, 0.1702, 0.8272], ["Hf", 0.6821, 0.206, 0.673], ["O", 0.6591, 0.3258, 0.7952], ["O", 0.7123, 0.0387, 0.652], ["O", 0.8408, 0.2787, 0.679], ["O", 0.611, 0.2643, 0.6139], ["Hf", 0.1971, 0.5323, 0.7222], ["O", 0.9666, 0.4946, 0.4667], ["Hf", 0.785, 0.5321, 0.4946], ["O", 0.0814, 0.7797, 0.5241], ["O", 0.6993, 0.5899, 0.5441], ["O", 0.9312, 0.5687, 0.5398]]}, "definitions": "The barrier for holes is the channel's valence edge less the insulator's, and that for electrons is the insulator's conduction edge less the channel's. By our own rule, the glass's valence edge passes over one filled level for every 20 anions, which in oxides usually puts it 0.2 to 0.7 eV under the highest, and with nitrogen can put it further. Its conduction edge passes over up to as many empty levels that are spread over fewer than ten atoms.", "run_times": ["r²SCAN and HSE06 on the channel's crystal in our DFT code (8 atoms): 26 s on 16 vCPUs (Intel Xeon).", "melt, quench and vibrations of the glass with PET-MAD, 6 runs (99 atoms): 1,576 to 2,757 s each on 4 vCPUs (AMD EPYC).", "r²SCAN relaxation of the glass in our DFT code, 6 runs (99 atoms): 158 to 299 s each on 16 vCPUs (AMD EPYC, Intel Xeon).", "levels of the glass in our DFT code, once with HSE06 and twice with dielectric-dependent PBE0, 6 runs (99 atoms): 419 to 753 s each on 16 vCPUs (AMD EPYC, Intel Xeon).", "melt and quench of the insulator on the channel with PET-MAD, 10 runs (218 atoms): 436 to 1,356 s each on 16 vCPUs (AMD EPYC, Intel Xeon).", "r²SCAN relaxation of the stack in our DFT code, 10 runs (218 atoms): 200 to 692 s each on 16 vCPUs (AMD EPYC, Intel Xeon)."]}